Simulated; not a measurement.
{"formula": "Ba5Ge3F", "space_group": "I4/mcm", "property": "band gap", "method": {"name": "HSE06, without phonons or spin–orbit coupling", "program": "dft", "known_error": "In our tests HSE06 closed several narrow gaps, of up to 0.3 eV, and an optical one of 0.75 eV. A zero can also be false where the real crystal has a lower symmetry."}, "notes": ["The calculation keeps the crystal's symmetry, so it could miss a gap that needs orbitals or charges to order, or atoms to pair."], "values": {"band_gap_eV": 0.0}, "structure": {"cell": {"a": 8.528, "c": 16.585}, "sites": [["Ba", "4c", 0, 0, 0], ["Ba", "16l", 0.1708, 0.6708, 0.1498], ["Ge", "4a", 0, 0, 0.25], ["Ge", "8h", 0.395, 0.895, 0], ["F", "4b", 0, 0.5, 0.25]], "relaxed_in": "r²SCAN", "starting_structure": "a calculated one from the Alexandria database"}, "ground_state": {"method": "r²SCAN", "program": "dft", "energy_above_hull_meV_per_atom": 11, "band_gap_eV": 0.0, "magnetic_order": "none"}, "run_times": {"this_property": ["HSE06 single point with band energies (18 atoms, 32 k-points, bands at 4 k-points): 41 s on 32 vCPUs (AMD EPYC)."]}}